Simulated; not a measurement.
{"formula": "Cu6NbVTe8", "space_group": "P-42m", "property": "point defect", "of": {"defect": "V on Nb's site"}, "method": {"name": "DD-RSH-CAM supercell at one k-point, with the atoms held where r²SCAN+rVV10 left them after a search in PBEsol, and corrected for its size", "program": "VASP 6.6.1, with our DFT code for the band gap and the permittivities, and pydefect 0.10.1 for the correction"}, "notes": ["Charges from +2 to −2 were calculated, in a supercell of 64 atoms whose images lie 11.8 Å apart. There, at one mean-value k-point, away from Γ, VASP relaxed 22 defect structures with PBEsol, and then, with r²SCAN+rVV10, the best at each charge that the defect held. A relaxation stops, often at its first step in the second functional, once it is predicted to gain under 4 meV more in the first or 8 meV in the second, and that gain is counted. One that runs out of steps may have up to 50 meV left. The size correction (after Kumagai and Oba) uses a static permittivity of 10.5 to 10.6 by axis.", "Where V has a partly filled d or f shell, its levels are less sure, since its structures and spins come from semilocal functionals, and a hybrid too can misplace such a shell.", "An electron that might trap itself beside it wasn't sought. Only the nearest neighbours are listed, so longer bonds may be left out.", "The remaining notes are on the crystal's structure and ground state.", "r²SCAN+rVV10 puts Cu's and Ag's filled d levels too high, so such a compound's gap is typically 0.6 to 1.1 eV too narrow, and can close."], "values": {"host_band_gap_eV": 1.43, "stable_charges": [0], "transition_levels": []}, "structure": {"cell": {"a": 5.877, "c": 11.739}, "sites": [["Cu", "2e", 0.5, 0, 0], ["Cu", "2f", 0.5, 0, 0.5], ["Cu", "2g", 0, 0, 0.2506], ["Nb", "1a", 0, 0, 0], ["V", "1c", 0, 0, 0.5], ["Te", "4n", 0.252, 0.252, 0.3745], ["Te", "4n", 0.2606, 0.2606, 0.8691]], "relaxed_in": "r²SCAN+rVV10", "starting_structure": "a guess, made by putting other elements into another crystal's structure, and relaxing or resizing it with learned potentials"}, "ground_state": {"method": "r²SCAN+rVV10", "program": "our DFT code", "energy_above_hull_meV_per_atom": 0, "magnetic_order": "none"}, "notes_on_the_results": {"notes": ["VASP then ran DD-RSH-CAM on one of the defect's structures and on the perfect cell, with the atoms held. Those are the states that were stable in r²SCAN or might become so, with any other spin that lay lowest in PBEsol but that neither of the two could hold, and the hybrid hasn't tested any other charge. The valence-band top is the perfect cell's highest level, moved by r²SCAN's step from its k-point to the true top, and the gap of 1.4 eV is DD-RSH-CAM's by our DFT code. These values leave out spin–orbit coupling, which narrows the ground state's gap by 0.08 eV. DD-RSH-CAM's share of exact exchange falls from 100% at short range to 10% at long range, which is the inverse of the crystal's electronic permittivity, and is half way between at 0.4 Å. Where a band edge is made of d levels whose shell isn't full, DD-RSH-CAM's gap can be far too wide: by 1 to 3 eV in the monoxides from MnO to NiO (Liu et al., 2020, J. Phys.: Condens. Matter 32, 015502). In our tests it is 0.7 eV too wide in TiO₂, whose shell is empty, and in LiCoO₂, whose cobalt has no moment, it is 6.5 eV where HSE06 gives 4.2. In our tests DD-RSH-CAM gives Cu₂O its measured gap, but makes those of CuCl, CuBr and CuI 0.5 to 0.8 eV too wide.", "The defect is neutral at every Fermi level, with no level found in the gap. No positive state was found to be stable in the gap. No negative state was found to be stable in the gap.", "Counting from the valence-band top, the study from r²SCAN+rVV10's energies, in HSE06's gap of 1.4 eV, has no level in the gap.", "At a charge of 0, it has 4 Te at 2.57 Å and 6 Cu at 2.94 Å, where Nb had 4 Te at 2.66 Å and 6 Cu at 2.94 Å."], "on_the_method": {"known_error": "This sort of defect wasn't checked systematically, but donors' levels deeper than 0.1 eV were 0.4 eV from measured ones on average, and anion vacancies' 0.2 eV."}}, "run_times": {"this_property": ["Our DFT code, r²SCAN DFPT permittivity and Born charges with their ground state (16 atoms, 64 k-points, further k-points of its own for the field's response): 86 s on 16 vCPUs (AMD EPYC).", "Our DFT code, RPA@r²SCAN dielectric matrix at one q-point with its ground state (16 atoms, 2 k-points, 1,691 empty bands, 150 eV screening cutoff): 72 s on 16 vCPUs (Intel Xeon).", "Our DFT code, DD-RSH-CAM single point (16 atoms, 75 k-points): 5.4 min on 16 vCPUs (Intel Xeon).", "Our DFT code, DD-RSH-CAM's screened stand-in single point with band energies (16 atoms, 75 k-points, bands at 5 k-points): 8.5 min on 32 vCPUs (AMD EPYC).", "Our DFT code, r²SCAN single point, 2 runs (16 atoms): 22 s (32 k-points) and 39 s (100 k-points) on 4 vCPUs (AMD EPYC).", "Our DFT code, r²SCAN single point with band energies (16 atoms, 64 k-points, bands at 59 k-points): 23 s on 16 vCPUs (AMD EPYC).", "Our DFT code, r²SCAN single point with band energies, 2 runs (16 atoms): 32 s (64 k-points, bands at 13 k-points) and 33 s (75 k-points, bands at 4 k-points) on 4 vCPUs (AMD EPYC).", "Our DFT code, HSE06 single point with band energies (16 atoms, 75 k-points, bands at 5 k-points): 3.9 min on 32 vCPUs (AMD EPYC).", "Our DFT code, r²SCAN DFPT Γ-point phonons, permittivity and Born charges with their ground state (16 atoms, 64 k-points, further k-points of its own for the field's response): 2.1 min on 16 vCPUs (AMD EPYC).", "pydefect, finite-size charge corrections, 19 runs: 2 to 3 s each on 4 vCPUs (Intel Xeon), summing to 40 s.", "Its runs, timed or not, include those on the perfect crystal, and the semilocal search for the defect's structures."]}}